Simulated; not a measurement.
{"formula": "AgBiCr4O14", "space_group": "I4", "property": "lattice thermal conductivity", "of": {"temperature_K": 300}, "method": {"name": "harmonic phonons by finite displacements in r²SCAN", "program": "Our DFT code for the forces and phonopy 4.13 for the interpolation, with our own scripts for the force constants and sums", "known_error": "In our tests of r²SCAN, 11 of 136 crystals with a measured structure had an imaginary mode, and in 7 crystals whose lowest mode was at 20i to 73i cm⁻¹, VASP's lay within 9 cm⁻¹ of it."}, "notes": ["The vibrations are calculated without spin–orbit coupling, which can shift them with such heavy atoms.", "The remaining notes are on the crystal's structure and ground state.", "With spin–orbit coupling a gap in r²SCAN is usually too narrow, so it needn't be nearer the real one than the gap without."], "caution": "Some of these results are doubtful; see the notes after them.", "values": {"conductivity_W_per_m_K": null}, "structure": {"cell": {"a": 8.537, "c": 8.056}, "sites": [["Ag", "2a", 0, 0, -0.0075], ["Bi", "2a", 0, 0, 0.4107], ["Cr", "8c", 0.1205, 0.3379, 0.7104], ["O", "4b", 0, 0.5, 0.1861], ["O", "8c", 0.0724, 0.246, 0.8743], ["O", "8c", 0.0991, 0.2256, 0.5491], ["O", "8c", 0.1031, 0.8015, 0.2227]], "relaxed_in": "r²SCAN", "starting_structure": "a measured one from the Crystallography Open Database"}, "ground_state": {"method": "r²SCAN", "program": "our DFT code", "energy_above_hull_meV_per_atom": 0, "magnetic_order": "none"}, "notes_on_the_results": {"notes": ["No conductivity was calculated, since the Boltzmann equation needs every phonon to be real.", "There are imaginary modes at 3 of the 4 wavevectors that were calculated. The lowest calculated mode is 22i cm⁻¹ at Γ. It has 84% of its kinetic energy on O and 16% on Cr. O moves furthest. So the crystal would probably distort at 0 K, unless zero-point motion prevents it. Heat can make such a structure stable, which harmonic phonons can't show.", "The remaining notes are on the crystal's structure and ground state.", "Without spin–orbit coupling, a wide gap in r²SCAN of an oxide of Bi is typically within about 10% of the measured edge of absorption."]}, "run_times": {"this_property": ["Our DFT code, r²SCAN single point (20 atoms, 128 k-points): 40 s on 4 vCPUs (AMD EPYC).", "Our DFT code, r²SCAN single point, 138 runs: from 17 s (20 atoms, 128 k-points) to 75 s (40 atoms, 4×4×4 k-mesh) on 16 vCPUs (AMD EPYC), summing to 1.9 h.", "Our DFT code, r²SCAN DFPT permittivity and Born charges with their ground state (20 atoms, 4×4×4 k-mesh, further k-points of its own for the field's response): 13 s on 16 vCPUs (AMD EPYC).", "phonopy, phonon spectrum and thermal properties from given force constants (20 atoms): 4 s on 4 vCPUs (AMD EPYC).", "phonopy, phonon density of states from given force constants (20 atoms): 3 s on 4 vCPUs (AMD EPYC).", "Together these used 30 vCPU-hours."]}}